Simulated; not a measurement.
{"material": "K₀.₅Ag₀.₅Ta₀.₅Nb₀.₅O₃/YGa₀.₇₅In₀.₂₅O₃ on DyScO₃(001)", "family": "junctions of perovskite oxides", "design": {"substrate": "DyScO3", "face": "001", "first": "K0.5Ag0.5Ta0.5Nb0.5O3", "second": "YGa0.75In0.25O3"}, "junction": "K₀.₅Ag₀.₅Ta₀.₅Nb₀.₅O₃/YGa₀.₇₅In₀.₂₅O₃ on DyScO₃(001)", "structure": "perovskite", "substrate": "DyScO₃", "face": "(001)", "method": {"program": "dft", "version": "0.2.0 for most permittivities and relaxations of superlattices", "settings": "PAW at 520 eV. Each layer is relaxed in r²SCAN as a strained bulk crystal. Its band edges are those of a dielectric-dependent hybrid, which is PBE0 with its share of exact exchange set once to the inverse of the layer's electronic permittivity in r²SCAN. r²SCAN adds the shifts from a finer k-mesh and from spin–orbit coupling. The potentials at the atoms of an r²SCAN superlattice line up the two layers, whose middles are held while the interfaces relax, and the barriers are the mean of its two interfaces'."}, "check_against_measurements": {"summary": "The barrier for holes was compared with five measured junctions (Schafranek et al., 2011; Treske et al., 2015; Baniecki et al., 2017; Kim et al., 2019; Hoffmann et al., 2026), which are too few for a verdict. Two of the five are photoemission values that their authors think 0.3 and 0.4 eV too small, and two more junctions were left out since laboratories disagree. Its mean error was 0.58 eV in a value, more than the measured values' mean size of 0.34 eV, and 0.43 eV in a change between two junctions, which beats predicting no change (0.73 eV) only through one of the five. Two barriers calculated as 1.1 eV were measured as 0.16 and 0.30 eV, and one calculated as −0.54 eV as 0.15 eV. HSE06, which hadn't been chosen beforehand, did better on the same five, with 0.37 eV in a value and 0.16 eV in a change. The barrier for electrons did worse than predicting no change, with a mean error of 1.2 eV on six junctions, whose values were derived from valence offsets and gaps, or from tunnelling fits that their authors call underestimates (Kim et al., 2017 and 2019; Cho et al., 2021). Alloys and the gaps are unchecked.", "properties": {"barrier for holes": {"bar": "missed, with too few cases, an error in a change of 0.43 eV, against a bar of 0.35 and 0.73 for predicting no change, and an error in a value of 0.58 eV, against a bar of 0.17", "least_change_taken_as_resolved": "0.75 eV"}}, "failed": {"barrier for electrons": "an error in a change of 0.83 eV, against a bar of 0.13 and 0.27 for predicting no change"}}, "warnings": "An alloy is one small ordered cell, the interfaces are undoped, and the atoms don't vibrate. Whether a layer could be grown, or would relax its strain, separate or take another structure, is untested. Each bulk layer keeps a centre of inversion, so a ferroelectric is calculated unpolarised. The superlattice's free planes can polarise. In five junctions with a titanate, barring their moves in the plane changed the r²SCAN line-up by up to 0.05 eV. Relaxed in the DFT code's r²SCAN, eleven alloys' lattice constants lay from 0.1% below to 0.8% above the interpolated ones, so an alloy's strains can be out by that much. Two B cations in equal amounts are in rock-salt order, whose gap may be far from a random alloy's. The layers share an AO plane at one interface and a BO₂ plane at the other, and the barriers are the mean of the two. Those planes leave no charge even where the cations' valences differ, so any electron gas is left out.", "definitions": "The barrier for electrons is the second layer's conduction edge less the first's, and that for holes is the first's valence edge less the second's. Of the four methods, the last is the result, and the only one that the check against measurements speaks of. The substrate only sets the lattice in the plane. Strain is positive under tension, against a lattice that in an alloy is interpolated linearly between calculated ones.", "barriers_from_the_first_layer_into_the_second_eV": {"r²SCAN": {"electrons": 1.863, "holes": 0.127}, "HSE06": {"electrons": 1.84, "holes": 0.103}, "dielectric-dependent hybrid": {"electrons": 1.971, "holes": 0.46}, "that hybrid with spin–orbit coupling": {"electrons": 2.028, "holes": 0.5}}, "calculated_alignment": "straddling (type I)", "layers": [{"material": "K₀.₅Ag₀.₅Ta₀.₅Nb₀.₅O₃", "is_an_ordered_model_of_an_alloy": true, "strains_along_the_cell_vectors_in_the_plane_percent": [-0.61, -0.61], "principal_strains_in_the_plane_percent": [-0.61, -0.61], "strain_along_the_growth_percent": 0.63, "mean_bonds_A": {"Ta–O": 1.982, "Nb–O": 1.984}, "mean_B_O_B_angles_degrees": {"in the plane": 170.9, "across the plane": 171.5}, "electronic_permittivity_r2scan": 5.76, "share_of_exact_exchange": 0.174, "orbitals_of_the_edges_r2scan": {"valence": {"O 2p": 0.484, "Ag 4d": 0.515}, "conduction": {"Ta 5d": 0.423, "Nb 4d": 0.57}}, "gap_eV": {"r²SCAN": 2.129, "HSE06": 3.125, "dielectric-dependent hybrid": 3.22, "that hybrid with spin–orbit coupling": 3.124}, "structure_before_relaxing_A": {"symbols": ["O", "O", "O", "O", "O", "O", "O", "O", "O", "O", "O", "O", "Ta", "Nb", "Nb", "Ta", "K", "Ag", "K", "Ag"], "cell": [[5.567, 0.0, 0.0], [0.0, 5.567, 0.0], [0.0, 0.0, 7.949991]], "positions": [[1.252575, 1.530925, -0.19875], [4.036075, 1.252575, 0.19875], [1.530925, 4.314425, -0.19875], [4.314425, 4.036075, 0.19875], [0.27835, 0.0, 1.987498], [2.50515, 2.7835, 1.987498], [1.252575, 1.530925, 4.173745], [4.036075, 1.252575, 3.776245], [1.530925, 4.314425, 4.173745], [4.314425, 4.036075, 3.776245], [-0.27835, 0.0, 5.962493], [3.06185, 2.7835, 5.962493], [0.0, 0.0, 0.0], [2.7835, 2.7835, 0.0], [0.0, 0.0, 3.974995], [2.7835, 2.7835, 3.974995], [2.7835, 0.0, 1.987498], [0.0, 2.7835, 1.987498], [2.7835, 0.0, 5.962493], [0.0, 2.7835, 5.962493]]}, "structure_after_relaxing_A": {"symbols": ["O", "O", "O", "O", "O", "O", "O", "O", "O", "O", "O", "O", "Ta", "Nb", "Nb", "Ta", "K", "Ag", "K", "Ag"], "cell": [[5.567, 0.0, 0.0], [0.0, 5.567, 0.0], [-0.000461, -0.000442, 7.97111]], "positions": [[1.307511, 1.474288, 7.820406], [4.089362, 1.306412, 0.000408], [1.477178, 4.260146, 7.970702], [4.259028, 4.09227, 0.150705], [0.079922, 0.123996, 1.989821], [2.657999, 2.704333, 1.995742], [1.3084, 1.475441, 4.136247], [4.089542, 1.305525, 3.984407], [1.476997, 4.261033, 3.986704], [4.258139, 4.091117, 3.834863], [5.486617, -0.124438, 5.98129], [2.908541, 2.862225, 5.975368], [-0.0, 0.0, 0.0], [2.7835, 2.7835, 0.0], [-0.00023, -0.000221, 3.985555], [2.78327, 2.783279, 3.985555], [2.795706, -0.012584, 1.992765], [0.007642, 2.775643, 1.992811], [2.770834, 0.012142, 5.978346], [-0.008103, 2.790915, 5.978299]]}}, {"material": "YGa₀.₇₅In₀.₂₅O₃", "is_an_ordered_model_of_an_alloy": true, "strains_along_the_cell_vectors_in_the_plane_percent": [2.15, 2.15], "principal_strains_in_the_plane_percent": [2.15, 2.15], "strain_along_the_growth_percent": -1.94, "mean_bonds_A": {"In–O": 2.145, "Ga–O": 2.015}, "mean_B_O_B_angles_degrees": {"in the plane": 144.8, "across the plane": 139.7}, "electronic_permittivity_r2scan": 4.25, "share_of_exact_exchange": 0.235, "orbitals_of_the_edges_r2scan": {"valence": {"O 2p": 0.96, "In 4d": 0.015, "Ga 3d": 0.012, "Y 4d": 0.009}, "conduction": {"O 2s": 0.28, "O 2p": 0.138, "In 5s": 0.124, "Ga 4s": 0.251, "Y 4s": 0.011, "Y 5s": 0.188, "Y 4d": 0.008}}, "gap_eV": {"r²SCAN": 4.118, "HSE06": 5.068, "dielectric-dependent hybrid": 5.651, "that hybrid with spin–orbit coupling": 5.651}, "structure_before_relaxing_A": {"symbols": ["O", "O", "O", "O", "O", "O", "O", "O", "O", "O", "O", "O", "In", "Ga", "Ga", "Ga", "Y", "Y", "Y", "Y"], "cell": [[5.567, 0.0, 0.0], [0.0, 5.567, 0.0], [0.0, 0.0, 7.609402]], "positions": [[1.252575, 1.530925, -0.190247], [4.036075, 1.252575, 0.190247], [1.530925, 4.314425, -0.190247], [4.314425, 4.036075, 0.190247], [0.278333, 0.0, 1.90235], [2.505167, 2.7835, 1.90235], [1.252575, 1.530925, 3.994947], [4.036075, 1.252575, 3.614454], [1.530925, 4.314425, 3.994947], [4.314425, 4.036075, 3.614454], [-0.278333, 0.0, 5.707051], [3.061833, 2.7835, 5.707051], [0.0, 0.0, 0.0], [2.7835, 2.7835, 0.0], [0.0, 0.0, 3.804701], [2.7835, 2.7835, 3.804701], [2.7835, 0.0, 1.90235], [0.0, 2.7835, 1.90235], [2.7835, 0.0, 5.707051], [0.0, 2.7835, 5.707051]]}, "structure_after_relaxing_A": {"symbols": ["O", "O", "O", "O", "O", "O", "O", "O", "O", "O", "O", "O", "In", "Ga", "Ga", "Ga", "Y", "Y", "Y", "Y"], "cell": [[5.567, 0.0, 0.0], [0.0, 5.567, 0.0], [0.003119, 0.089019, 7.557203]], "positions": [[1.127088, 1.872896, 7.118133], [3.756606, 1.104891, 0.426822], [1.813514, 4.551128, 7.130381], [4.443031, 3.783123, 0.439071], [0.653381, 0.28485, 1.993179], [2.147549, 3.044158, 1.922235], [1.108165, 1.728948, 4.223954], [3.888095, 1.149865, 3.34545], [1.682024, 4.506154, 4.211754], [4.461954, 3.927071, 3.333249], [4.916738, -0.195831, 5.564024], [3.42257, 2.611861, 5.634968], [-0.0, 0.0, 0.0], [2.7835, 2.7835, -0.0], [0.00156, 0.044509, 3.778602], [2.78506, 2.828009, 3.778602], [2.849014, -0.333042, 1.926443], [-0.065438, 2.484975, 1.942441], [2.721106, 0.422061, 5.63076], [0.068558, 3.171044, 5.614762]]}}], "superlattice": {"thicknesses_A": {"K₀.₅Ag₀.₅Ta₀.₅Nb₀.₅O₃": 21.9, "YGa₀.₇₅In₀.₂₅O₃": 24.6}, "atoms_held": [1, 3, 6, 8, 11, 14, 17, 20, 23, 26, 29, 31, 34, 36, 39, 42, 45, 48, 51, 53, 56, 59, 63, 66, 70, 73, 76, 79, 82, 85, 89, 92, 95, 98, 102, 105, 108, 111, 115, 118], "structure_before_relaxing_A": {"symbols": ["O", "O", "O", "O", "O", "O", "O", "O", "O", "O", "O", "O", "O", "O", "O", "O", "O", "O", "O", "O", "O", "O", "O", "O", "O", "O", "O", "O", "O", "O", "O", "O", "O", "Ta", "Ta", "Ta", "Nb", "Nb", "Nb", "Nb", "Nb", "Ta", "Ta", "Ta", "K", "K", "K", "Ag", "Ag", "Ag", "K", "K", "Ag", "Ag", "Ag", "O", "O", "O", "O", "O", "O", "O", "O", "O", "O", "O", "O", "O", "O", "O", "O", "O", "O", "O", "O", "O", "O", "O", "O", "O", "O", "O", "O", "O", "O", "O", "O", "O", "O", "O", "O", "O", "O", "O", "In", "In", "In", "Ga", "Ga", "Ga", "Ga", "Ga", "Ga", "Ga", "Ga", "Ga", "Ga", "Y", "Y", "Y", "Y", "Y", "Y", "Y", "Y", "Y", "Y", "Y", "Y", "Y"], "cell": [[5.567, 0.0, 0.0], [0.0, 5.567, 0.0], [0.008869, 0.288096, 46.481462]], "positions": [[1.316841, 1.762826, 46.330758], [1.307511, 1.474288, 7.820406], [1.30705, 1.473846, 15.791516], [4.088901, 1.30597, 7.971518], [4.08844, 1.305528, 15.942628], [1.486508, 4.548684, 46.481054], [1.477178, 4.260146, 7.970702], [1.476717, 4.259704, 15.941812], [4.258567, 4.091828, 8.121815], [4.258106, 4.091386, 16.092925], [0.079922, 0.123996, 1.989821], [0.079461, 0.123554, 9.960931], [0.079, 0.123112, 17.932041], [2.657999, 2.704333, 1.995742], [2.657538, 2.703891, 9.966852], [2.657077, 2.703449, 17.937962], [1.3084, 1.475441, 4.136247], [1.307939, 1.474999, 12.107357], [1.307478, 1.474557, 20.078467], [4.089542, 1.305525, 3.984407], [4.089081, 1.305083, 11.955517], [4.08862, 1.304641, 19.926627], [1.476997, 4.261033, 3.986704], [1.476536, 4.260591, 11.957814], [1.476075, 4.260149, 19.928924], [4.258139, 4.091117, 3.834863], [4.257678, 4.090675, 11.805973], [4.257217, 4.090233, 19.777083], [5.486617, 5.442562, 5.98129], [5.486156, 5.44212, 13.9524], [2.908541, 2.862225, 5.975368], [2.90808, 2.861783, 13.946478], [2.907619, 2.861341, 21.917588], [-0.0, -0.0, -0.0], [5.566539, 5.566558, 7.97111], [5.566078, 5.566116, 15.94222], [2.783039, 2.783058, 7.97111], [2.782578, 2.782616, 15.94222], [5.56677, 5.566779, 3.985555], [5.566309, 5.566337, 11.956665], [5.565848, 5.565895, 19.927775], [2.78327, 2.783279, 3.985555], [2.782809, 2.782837, 11.956665], [2.782348, 2.782395, 19.927775], [2.795706, 5.554416, 1.992765], [2.795245, 5.553974, 9.963875], [2.794784, 5.553532, 17.934985], [0.007642, 2.775643, 1.992811], [0.007181, 2.775201, 9.963921], [0.00672, 2.774759, 17.935031], [2.770834, 5.579142, 5.978346], [2.770373, 5.5787, 13.949456], [5.558897, 2.790915, 5.978299], [5.558436, 2.790473, 13.949409], [5.557975, 2.790031, 21.920519], [1.123481, 1.804916, 23.370783], [1.1266, 1.893935, 30.927986], [1.129719, 1.982954, 38.485189], [3.756118, 1.12593, 24.236675], [3.759237, 1.214949, 31.793878], [3.762356, 1.303968, 39.351081], [3.756606, 1.104891, 0.426822], [1.809907, 4.483148, 23.383031], [1.813026, 4.572167, 30.940234], [1.816145, 4.661186, 38.497437], [4.442543, 3.804162, 24.248924], [4.445662, 3.893181, 31.806127], [4.448781, 3.9822, 39.36333], [4.443031, 3.783123, 0.439071], [0.652893, 0.305889, 25.803032], [0.656012, 0.394908, 33.360235], [0.659131, 0.483927, 40.917438], [2.147061, 3.065197, 25.732088], [2.15018, 3.154216, 33.289291], [2.153299, 3.243235, 40.846494], [1.107677, 1.749987, 28.033807], [1.110796, 1.839006, 35.59101], [1.113915, 1.928025, 43.148213], [3.887607, 1.170904, 27.155303], [3.890726, 1.259923, 34.712506], [3.893845, 1.348942, 42.269709], [1.681536, 4.527193, 28.021607], [1.684655, 4.616212, 35.57881], [1.687774, 4.705231, 43.136013], [4.461466, 3.94811, 27.143102], [4.464585, 4.037129, 34.700305], [4.467704, 4.126148, 42.257508], [4.913131, 5.303189, 21.816674], [4.91625, 5.392208, 29.373877], [4.919369, 5.481227, 36.93108], [4.922488, 5.570246, 44.488283], [3.422082, 2.6329, 29.444821], [3.425201, 2.721919, 37.002024], [3.42832, 2.810938, 44.559227], [5.566512, 5.588039, 23.809853], [5.569631, 5.677058, 31.367056], [5.57275, 5.766077, 38.924259], [2.783012, 2.804539, 23.809853], [2.786131, 2.893558, 31.367056], [2.78925, 2.982577, 38.924259], [2.7835, 2.7835, -0.0], [5.568072, 5.632548, 27.588455], [5.571191, 5.721567, 35.145658], [5.57431, 5.810586, 42.702861], [2.784572, 2.849048, 27.588455], [2.787691, 2.938067, 35.145658], [2.79081, 3.027086, 42.702861], [2.848526, 5.254997, 25.736296], [2.851645, 5.344016, 33.293499], [2.854764, 5.433035, 40.850702], [5.501074, 2.506014, 25.752294], [5.504193, 2.595033, 33.309497], [5.507312, 2.684052, 40.8667], [2.717499, 0.354081, 21.88341], [2.720618, 0.4431, 29.440613], [2.723737, 0.532119, 36.997816], [2.726856, 0.621138, 44.555019], [0.06807, 3.192083, 29.424615], [0.071189, 3.281102, 36.981818], [0.074308, 3.370121, 44.539021]]}, "structure_after_relaxing_A": {"symbols": ["O", "O", "O", "O", "O", "O", "O", "O", "O", "O", "O", "O", "O", "O", "O", "O", "O", "O", "O", "O", "O", "O", "O", "O", "O", "O", "O", "O", "O", "O", "O", "O", "O", "Ta", "Ta", "Ta", "Nb", "Nb", "Nb", "Nb", "Nb", "Ta", "Ta", "Ta", "K", "K", "K", "Ag", "Ag", "Ag", "K", "K", "Ag", "Ag", "Ag", "O", "O", "O", "O", "O", "O", "O", "O", "O", "O", "O", "O", "O", "O", "O", "O", "O", "O", "O", "O", "O", "O", "O", "O", "O", "O", "O", "O", "O", "O", "O", "O", "O", "O", "O", "O", "O", "O", "O", "In", "In", "In", "Ga", "Ga", "Ga", "Ga", "Ga", "Ga", "Ga", "Ga", "Ga", "Ga", "Y", "Y", "Y", "Y", "Y", "Y", "Y", "Y", "Y", "Y", "Y", "Y", "Y"], "cell": [[5.567, 0.0, 0.0], [0.0, 5.567, 0.0], [0.008869, 0.288096, 46.481462]], "positions": [[1.201139, 1.776212, 46.030172], [1.307511, 1.474288, 7.820406], [1.298491, 1.488746, 15.747297], [4.088901, 1.30597, 7.971518], [4.092843, 1.339846, 15.981121], [1.604418, 4.63354, 46.071493], [1.477178, 4.260146, 7.970702], [1.459951, 4.269975, 15.910637], [4.258567, 4.091828, 8.121815], [4.223176, 4.134455, 16.1011], [0.165027, 0.127382, 1.980073], [0.079461, 0.123554, 9.960931], [0.164145, 0.147808, 17.923867], [2.544229, 2.728854, 1.967297], [2.657538, 2.703891, 9.966852], [2.522709, 2.736674, 17.942389], [1.284737, 1.479479, 4.16123], [1.307939, 1.474999, 12.107357], [1.338638, 1.476921, 20.230009], [4.092059, 1.32163, 3.91948], [4.089081, 1.305083, 11.955517], [4.001322, 1.187751, 19.812185], [1.458622, 4.270993, 4.018037], [1.476536, 4.260591, 11.957814], [1.720469, 4.441059, 20.220747], [4.224928, 4.124034, 3.822794], [4.257678, 4.090675, 11.805973], [4.442803, 3.955876, 19.525475], [5.461969, 5.452296, 5.984152], [5.486156, 5.44212, 13.9524], [2.914537, 2.848489, 5.970374], [2.90808, 2.861783, 13.946478], [3.242489, 2.705995, 21.804724], [-0.054696, 0.017734, 0.087801], [5.566539, 5.566558, 7.97111], [5.593197, 5.561809, 15.925496], [2.783039, 2.783058, 7.97111], [2.80016, 2.780403, 15.943793], [5.568748, 5.498503, 4.032224], [5.566309, 5.566337, 11.956665], [5.556162, 5.674204, 19.905102], [2.7659, 2.720227, 3.903608], [2.782809, 2.782837, 11.956665], [2.87108, 2.930637, 19.927054], [2.779179, 5.486587, 1.993607], [2.795245, 5.553974, 9.963875], [2.794755, 5.573482, 17.889266], [0.042911, 2.725734, 1.981767], [0.007181, 2.775201, 9.963921], [0.074204, 2.772588, 17.878351], [2.770582, 5.569844, 5.972418], [2.770373, 5.5787, 13.949456], [5.520741, 2.754726, 5.969517], [5.558436, 2.790473, 13.949409], [5.588904, 2.926307, 22.028625], [1.304964, 1.67322, 23.363736], [1.1266, 1.893935, 30.927986], [1.136429, 1.986865, 38.489289], [3.870198, 1.150739, 24.141846], [3.759237, 1.214949, 31.793878], [3.778478, 1.326848, 39.392317], [3.937901, 1.083396, 0.05298], [1.974832, 4.557183, 23.490565], [1.813026, 4.572167, 30.940234], [1.82271, 4.670403, 38.510992], [4.398128, 3.858084, 24.393081], [4.445662, 3.893181, 31.806127], [4.442013, 3.999179, 39.395856], [4.522511, 3.847047, 0.211856], [0.668433, 0.274827, 25.802486], [0.656012, 0.394908, 33.360235], [0.654054, 0.491018, 40.930673], [2.144397, 3.041746, 25.751948], [2.15018, 3.154216, 33.289291], [2.149919, 3.247457, 40.863793], [1.125487, 1.730571, 28.039214], [1.110796, 1.839006, 35.59101], [1.09833, 1.932605, 43.164577], [3.915021, 1.16594, 27.131428], [3.890726, 1.259923, 34.712506], [3.87601, 1.331384, 42.344822], [1.699332, 4.51307, 28.03145], [1.684655, 4.616212, 35.57881], [1.686995, 4.716519, 43.140528], [4.48951, 3.913454, 27.18796], [4.464585, 4.037129, 34.700305], [4.475451, 4.128506, 42.30979], [5.020039, 5.351234, 21.745517], [4.924375, 5.392268, 29.374371], [4.919369, 5.481227, 36.93108], [5.023694, 5.589161, 44.557025], [3.425603, 2.619222, 29.45212], [3.425201, 2.721919, 37.002024], [3.346934, 2.879391, 44.566515], [5.645534, 5.473522, 23.791099], [5.569631, 5.677058, 31.367056], [5.574311, 5.772684, 38.930687], [2.791252, 2.831761, 23.867514], [2.786131, 2.893558, 31.367056], [2.790581, 2.989551, 38.932227], [2.845778, 2.827599, 0.033894], [5.592955, 5.605452, 27.586323], [5.571191, 5.721567, 35.145658], [5.595361, 5.79624, 42.725688], [2.792589, 2.845897, 27.598527], [2.787691, 2.938067, 35.145658], [2.756964, 3.038482, 42.720696], [2.891022, 5.253599, 25.714281], [2.851645, 5.344016, 33.293499], [2.85666, 5.439691, 40.871073], [5.499539, 2.46239, 25.765442], [5.504193, 2.595033, 33.309497], [5.496024, 2.685983, 40.898621], [2.795427, 0.429155, 22.030655], [2.725944, 0.434168, 29.441428], [2.723737, 0.532119, 36.997816], [2.743013, 0.613662, 44.560376], [0.06684, 3.183122, 29.413576], [0.071189, 3.281102, 36.981818], [0.056164, 3.338117, 44.60711]]}}, "run_times": ["r²SCAN relaxation of a strained layer in the DFT code, 4 runs (20 atoms): 36 to 66 s each on 16 vCPUs (AMD EPYC, Intel Xeon).", "r²SCAN bands and permittivity of a strained layer in the DFT code, 2 runs (20 atoms): 78 to 155 s each on 16 vCPUs (AMD EPYC, Intel Xeon).", "r²SCAN, HSE06, dielectric-dependent hybrid and spin–orbit levels of a strained layer in the DFT code, 2 runs (20 atoms): 285 to 322 s each on 16 vCPUs (Intel Xeon).", "r²SCAN relaxation of the superlattice (120 atoms): 301 s on 16 vCPUs (AMD EPYC)."]}